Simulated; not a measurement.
{"formula": "CrVF6", "space_group": "R-3", "property": "band gap and magnetic moments under pressure", "method": {"name": "r²SCAN+U (U = 1 eV on Cr and 1 eV on V), from cells of slightly less and more volume with the shape and atoms relaxed, at 0 K", "program": "dft", "known_error": "In our tests of r²SCAN on nine mostly stiff crystals without moments, the gap's dE/d ln V was on average 1.0 eV from the measured one and its dE/dP 7 meV per GPa, though a soft crystal's error per GPa can be many times that, and those tests say nothing of a magnet's slopes."}, "notes": ["The remaining notes are on the crystal's structure and ground state.", "In our tests on five chlorides and bromides, the gap in r²SCAN with a U was up to 1.5 eV too narrow. We have tested no fluoride, whose gap may be several eV too narrow.", "r²SCAN+U can choose the wrong magnetic order, or give one to a crystal that really has none."], "caution": "Some of these results are doubtful; see the notes after them.", "values": {"gap_slope_with_pressure_meV_per_GPa": -10.3, "gap_slope_with_log_volume_eV": 0.36, "least_direct_gap_slope_with_log_volume_eV": 0.24, "log_moment_slope_with_log_volume": 0.0, "hydrostatic_bulk_modulus_GPa": 34.6}, "structure": {"cell": {"a": 4.985, "c": 13.385}, "sites": [["Cr", "3a", 0, 0, 0], ["V", "3b", 0, 0, 0.5], ["F", "18f", 0.002, 0.3743, 0.749]], "relaxed_in": "r²SCAN+U (U = 1 eV on Cr and 1 eV on V)", "starting_structure": "a calculated one from the Alexandria database"}, "ground_state": {"method": "r²SCAN+U", "program": "dft", "energy_above_hull_meV_per_atom": 0, "band_gap_eV": 1.83, "magnetic_order": "ferromagnetic"}, "notes_on_the_results": {"notes": ["With 2% less and more volume (steps of 0.02 in ln V), and the shape and atoms relaxed, in the same magnetic order, the pressure changes by +0.74 and −0.65 GPa, which is a bulk modulus of 34.6 GPa. Each 1% of volume changes a by 0.52% and c by −0.03%.", "The r²SCAN+U gap changes by −7 meV when squeezed and by +7 meV when stretched, so dE/d ln V is 0.36 eV and dE/dP is −10.3 meV per GPa.", "The least direct gap changes by −5 meV when squeezed and by +5 meV when stretched, so its dE/d ln V is 0.24 eV and its dE/dP is −7.1 meV per GPa.", "The integral of the spin density's size, which is 0.64 μB per atom, changes by −0.01% when squeezed and by +0.01% when stretched, so d ln m/d ln V is 0.00. The net moment doesn't change.", "A slope of under 1 eV in the volume is within the method's error, so even its sign is unsure."]}, "run_times": {"this_property": ["r²SCAN+U relaxation in a fixed cell, 5 runs (8 atoms, 432 k-points, spin-polarised): from 8 s (1 step) to 15 s (4 steps) on 16 vCPUs (AMD EPYC), summing to 55 s.", "r²SCAN+U single point with band energies, 3 runs (8 atoms, 432 k-points, bands at 45 k-points, spin-polarised): 9 to 11 s each on 16 vCPUs (AMD EPYC), summing to 30 s.", "Together these used 23 vCPU-minutes."]}}